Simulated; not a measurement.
{"formula": "Bi6HfO8(PO4)2", "space_group": "C2", "property": "point defect", "of": {"defect": "Cl on O's site", "site": ["O", "4c", 0.1383, 0.4644, 0.4144]}, "method": {"name": "HSE06 supercell at one k-point, with the atoms held where r²SCAN left them after a search in PBEsol, and corrected for its size", "program": "VASP 6.6.1, with our DFT code for the band gap and the permittivities, and pydefect 0.10.1 for the correction"}, "notes": ["Only the nearest neighbours are listed, so longer bonds may be left out.", "In such a compound of Bi, HSE06's gap may be too wide as well as too narrow, and the levels' depths err with it.", "The remaining notes are on the crystal's structure and ground state.", "With spin–orbit coupling a gap in r²SCAN is usually too narrow, so it needn't be nearer the real one than the gap without."], "structure": {"cell": {"a": 15.581, "b": 5.458, "c": 11.429, "beta": 132.78}, "sites": [["Bi", "4c", 0.0089, 0, 0.3503], ["Bi", "4c", 0.1654, 0.4974, 0.6786], ["Bi", "4c", 0.1799, 0.5556, 0.0174], ["Hf", "2a", 0, 0.9827, 0], ["P", "4c", 0.1326, 0.4794, 0.2774], ["O", "2b", 0, 0.2493, 0.5], ["O", "2b", 0, 0.7638, 0.5], ["O", "4c", 0.0507, 0.6972, 0.166], ["O", "4c", 0.0683, 0.2427, 0.172], ["O", "4c", 0.1383, 0.4644, 0.4144], ["O", "4c", 0.1465, 0.7367, 0.8189], ["O", "4c", 0.1474, 0.2304, 0.8142], ["O", "4c", 0.1529, 0.9294, 0.058], ["O", "4c", 0.2486, 0.5017, 0.318]], "relaxed_in": "r²SCAN", "starting_structure": "a guess, made by putting other elements into another crystal's structure, and relaxing or resizing it with learned potentials"}, "values": {"host_band_gap_eV": 4.11, "stable_charges": [1, -1], "transition_levels": [{"charges": "+1/-1", "above_valence_band_eV": 3.52, "below_conduction_band_eV": 0.6}]}, "ground_state": {"method": "r²SCAN", "program": "our DFT code", "energy_above_hull_meV_per_atom": 0, "magnetic_order": "none"}, "notes_on_the_results": {"notes": ["Charges from +1 to −1 were calculated, in a supercell of 75 atoms whose images lie 11.3 Å apart. There, at one mean-value k-point, away from Γ, VASP relaxed 13 defect structures with PBEsol, and then, with r²SCAN, the best at each charge that the defect held. A relaxation stops, often at its first step in the second functional, once it is predicted to gain under 4 meV more in the first or 8 meV in the second, and that gain is counted. One that runs out of steps may have up to 50 meV left. The size correction (after Kumagai and Oba) uses a static permittivity of 19 to 47 by axis. Of three sites it is on the one that is lowest at a charge of +1, by 0.32 and 0.76 eV in PBEsol. Its other charges were started only there, and on another site its levels may differ. Of the nine sites that O has, only three were calculated.", "VASP then ran HSE06 on three of the defect's structures and on the perfect cell, with the atoms held. Those are the states that were stable in r²SCAN or might become so, and the hybrid hasn't tested any other charge. The valence-band top is the perfect cell's highest level, moved by r²SCAN's step from its k-point to the true top, and the gap of 4.1 eV is HSE06's by our DFT code. These values leave out spin–orbit coupling, which narrows the ground state's gap by 0.35 eV.", "As the Fermi level rises through the gap, the defect's charge goes from +1 to −1. (+1/−1) lies 3.52 eV above the valence-band top and 0.60 eV below the conduction-band bottom. It takes more than one electron at once (negative U), and there the charge 0 lies 0.59 eV higher by a hydrogen-like estimate.", "Counting from the valence-band top, the study from r²SCAN's energies, in the same gap, has (+1/−1) at 3.39 eV.", "At a charge of +1, it has 1 P at 2.01 Å, where O had 1 P at 1.51 Å, and lies 0.6 Å off the site. At a charge of −1, it has 2 Bi at 2.62 to 3.17 Å, 3 O at 2.81 to 2.88 Å and 1 P at 2.89 Å, where O had 1 P at 1.51 Å, 3 O at 2.50 to 2.60 Å and 2 Bi at 2.76 to 3.00 Å, and lies 0.5 Å off the site, and one P atom has moved 1.1 Å away from the defect's site.", "The remaining notes are on the crystal's structure and ground state.", "Without spin–orbit coupling, a wide gap in r²SCAN of an oxide of Bi is typically within about 10% of the measured edge of absorption."], "on_the_method": {"known_error": "Twenty donors' levels were 0.13 eV from measured ones on average, but the eight deeper than 0.1 eV were 0.3 off and the worst 1.2."}}, "run_times": {"this_property": ["Our DFT code, r²SCAN single point (25 atoms, 24 k-points): 18 s on 4 vCPUs (AMD EPYC).", "Our DFT code, HSE06 single point with band energies (25 atoms, 24 k-points, bands at 1 k-point): 2.7 min on 16 vCPUs (AMD EPYC).", "Our DFT code, r²SCAN single point with band energies (25 atoms, 72 k-points, bands at 4 k-points): 15 s on 16 vCPUs (AMD EPYC).", "Our DFT code, r²SCAN DFPT Γ-point phonons, permittivity and Born charges with their ground state (25 atoms, 24 k-points, further k-points of its own for the field's response): 1.8 min on 16 vCPUs (AMD EPYC).", "Our DFT code, r²SCAN DFPT Γ-point phonons with their ground state (25 atoms, 120 k-points): 4.3 min on 16 vCPUs (AMD EPYC).", "pydefect, finite-size charge corrections, 18 runs: 2 to 3 s each on 4 vCPUs, summing to 44 s.", "Its runs, timed or not, include those on the perfect crystal, and the semilocal search for the defect's structures."]}}